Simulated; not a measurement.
{"formula": "BaSr6Mg", "space_group": "Amm2", "property": "electric field gradients and quadrupole couplings", "method": {"name": "r²SCAN", "program": "dft", "known_error": "In our tests on 74 crystals, none a known magnet or with a U, 83 quadrupole couplings lay typically 10% from the measured ones, but small ones can be far off, and in four salts with nearly degenerate d orbitals Fe's Mössbauer splittings were mostly 1.6 to 3 times too large."}, "notes": ["The gradients are for atoms at rest. Vzz is the tensor's principal value of largest size. A coupling is the size of eQVzz/h, for the isotope's tabulated quadrupole moment Q (Stone, IAEA, INDC(NDS)-0833, 2021). A site's number counts its element's sites in the structure's order."], "caution": "Some of these results are doubtful; see the notes after them.", "values": {"sites": {"Ba": {"Vzz_1e21_V_per_m2": -4.27, "asymmetry": 0.78, "isotope": "137Ba", "quadrupole_coupling_size_MHz": 24.4, "highest_NQR_line_MHz": 13.4}, "Sr1": {"Vzz_1e21_V_per_m2": 3.3, "asymmetry": 0.49, "isotope": "87Sr", "quadrupole_coupling_size_MHz": 24.3, "highest_NQR_line_MHz": 3.97}, "Sr2": {"Vzz_1e21_V_per_m2": 2.22, "asymmetry": 0.12, "isotope": "87Sr", "quadrupole_coupling_size_MHz": 16.4, "highest_NQR_line_MHz": 2.73}, "Sr3": {"Vzz_1e21_V_per_m2": -2.5, "asymmetry": 0.94, "isotope": "87Sr", "quadrupole_coupling_size_MHz": 18.4, "highest_NQR_line_MHz": 2.84}, "Sr4": {"Vzz_1e21_V_per_m2": 1.55, "asymmetry": 0.88, "isotope": "87Sr", "quadrupole_coupling_size_MHz": 11.4, "highest_NQR_line_MHz": 1.78}, "Mg": {"Vzz_1e21_V_per_m2": 0.5, "asymmetry": 0.23, "Vzz_axis": "along a", "isotope": "25Mg", "quadrupole_coupling_size_MHz": 2.4, "highest_NQR_line_MHz": 0.713}}}, "structure": {"cell": {"a": 4.497, "b": 13.54, "c": 13.807}, "sites": [["Ba", "2a", 0, 0, 0], ["Sr", "2a", 0, 0, 0.4554], ["Sr", "2b", 0.5, 0, 0.7222], ["Sr", "4d", 0, 0.2235, 0.2044], ["Sr", "4e", 0.5, 0.2455, 0.45], ["Mg", "2b", 0.5, 0, 0.2442]], "relaxed_in": "r²SCAN", "starting_structure": "a calculated one from the Alexandria database"}, "ground_state": {"method": "r²SCAN", "program": "dft", "energy_above_hull_meV_per_atom": 34, "magnetic_order": "ferrimagnetic"}, "notes_on_the_results": {"notes": ["The run for the nuclei lost most of the crystal's weak moments, so its values aren't those of the magnetic state.", "At Ba, Sr1, Sr2, Sr3 and Sr4, a coarser mesh of k-points may change the gradient by up to a quarter, or by 0.04 × 10²¹ V/m² where it is small.", "Where the asymmetry is near 1, Vzz's sign and axis say little.", "The remaining notes are on the crystal's structure and ground state.", "DFT often gives a metal weak moments that the real one lacks, so this one's may not be real."]}, "run_times": {"this_property": ["r²SCAN single point with electric field gradients, 2 runs (8 atoms, spin-polarised): 7.4 min (448 k-points) and 11 min (1,000 k-points) on 16 vCPUs (AMD EPYC)."]}}